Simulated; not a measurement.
{"formula": "ScAm2NbO7", "space_group": "Imma", "property": "magnetic ordering temperature, exchange couplings and magnons", "method": {"name": "r²SCAN fit to collinear orders' energies, with a classical Monte Carlo", "program": "The DFT code and UppASD 6.0.2", "known_error": "Our tests had too few crystals with such spins to give its error."}, "notes": ["The couplings are from the energies of collinear orders, with the relaxed crystal held. 23 runs were made, in cells of up to 44 atoms. The k-meshes have 32 to 72 points.", "The Curie–Weiss temperature is much rougher than an ordering temperature, and can have the wrong sign where couplings compete.", "With the same couplings, quantum spins S would have mean-field and Curie–Weiss temperatures (S + 1)/S times as large as these classical ones.", "An element's sites are numbered as they come in the structure.", "The remaining notes are on the crystal's structure and ground state.", "Nearly all the compounds of Am from which the hull is built are copies of like elements' compounds, so a missing competing phase is likelier than usual.", "A partly filled 5f shell has several states in r²SCAN, and a calculation can end in one that is up to 0.1 eV per atom above the lowest, with another gap and another ranking of the magnetic orders. In our tests against measurement, r²SCAN bound trivalent americium too weakly, by about 0.8 eV for each Am atom, and tetravalent by 0.4. So it can make americium divalent where it really isn't.", "The ground state's moments on americium are the spins alone, without the orbital moments that spin–orbit coupling brings. In trivalent americium, the usual kind, the orbital moment cancels the spin, so americium may really have no moment.", "r²SCAN puts the filled 5f levels of americium too high and the empty ones too low, so the real gap may be much wider than r²SCAN's, as it was by 1.5 to 2 eV in our tests of three dioxides.", "The ground state's two gaps alone don't show whether spin–orbit coupling has inverted the bands.", "r²SCAN can choose the wrong magnetic order, or give one to a crystal that really has none."], "values": {"curie_temperature_K": null}, "structure": {"cell": {"a": 7.359, "b": 7.514, "c": 10.501}, "sites": [["Sc", "4c", 0.25, 0.25, 0.25], ["Am", "4a", 0, 0, 0], ["Am", "4d", 0.25, 0.25, 0.75], ["Nb", "4b", 0, 0, 0.5], ["O", "4e", 0, 0.25, 0.1523], ["O", "4e", 0, 0.25, 0.5669], ["O", "4e", 0, 0.25, 0.8715], ["O", "16j", 0.1982, 0.0352, 0.3755]], "relaxed_in": "r²SCAN", "starting_structure": "a guess, made by putting other elements into another crystal's structure, with its cell estimated from like compounds, by learned potentials and a fit to DFT's volumes"}, "ground_state": {"method": "r²SCAN", "program": "dft", "energy_above_hull_meV_per_atom": 3, "magnetic_order": "ferromagnetic"}, "notes_on_the_results": {"notes": ["Because of the f moments of Am, none of the figures below is given as a value.", "They are fitted to E = −Σ J e·e over pairs of unit vectors, so a positive J favours parallel spins. There are 13 couplings, out to 7.4 Å, which take in those of longer bonds. Of the couplings, 6 are too small to tell from none, and taken as none. The fit misses the energies by 0.05 meV per spin, where those energies span 15 meV per spin. The spins are Am1 6.0 and Am2 6.0 μB, by the orders' net moments. Spin–orbit coupling is left out, and the functional describes the f moments of Am badly, so what follows may be far from the truth.", "The chief couplings in meV, each with the first atom's number of such neighbours: Am2–Am2 +6.59 (2 at 3.68 Å), +0.20 (4 at 7.43 Å); Am1–Am2 +3.57 (4 at 3.72 Å), +0.04 (4 at 6.39 Å); Am1–Am1 +0.76 (2 at 3.76 Å), −0.07 (4 at 6.41 Å), +0.31 (2 at 7.36 Å).", "All of one atom's couplings add up to: Am1 +16.3, Am2 +28.4 meV.", "In the model this order is stable against every small turn, so no spiral, canting or other order lies lower.", "In a classical Monte Carlo (UppASD) it orders at 57 K, against 91 K in mean field. The Curie–Weiss temperature is +86 K for these classical spins.", "Magnons, by UppASD's linear spin-wave theory without anisotropy: their band is 14 meV wide, and the stiffness D of ħω = Dq² is 18 meV Å², the geometric mean of three principal values that run from 11 to 27. That is an exchange stiffness A of 0.58 pJ/m."]}, "run_times": {"this_property": ["r²SCAN single point, 23 runs (spin-polarised): from 28 s (22 atoms, 72 k-points) to 3.2 min (44 atoms, 32 k-points) on 16 vCPUs (Intel Xeon), summing to 38 min.", "UppASD, classical Heisenberg Monte Carlo temperature scan with the model's ground state and spin waves (4 spins and 30 couplings per cell, supercells of some thousands of spins): 18 s on 16 vCPUs (AMD EPYC).", "Together these used 10 vCPU-hours."]}}